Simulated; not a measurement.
{"formula": "CsB3O5", "space_group": "P2_12_12_1", "property": "an insulator's gap by self-consistent GW, with excitons in the screening", "method": {"name": "QSGW with the vertex, starting from the crystal as relaxed in r²SCAN", "program": "VASP 6.6.1; our DFT code", "as_run": ["QSGW with the vertex, by VASP on top of our DFT code's G₀W₀, on the structure that r²SCAN relaxed in our DFT code, without spin–orbit coupling or phonons. Starting from HSE06, the levels and orbitals are iterated in both G and the screening, first plainly and then with the attraction between electrons and holes in the screening."], "by_quantity": ["band gap, least direct gap: QSGW with the vertex"], "in_general": "Quasiparticle self-consistent GW, with a vertex that adds the attraction between electrons and holes to its screening, and so removes most of plain QSGW's excess. A like method missed measured gaps by 0.3 eV on average over 101 crystals (Großmann and colleagues, 2025). Spin–orbit coupling and phonons, which both narrow gaps, are left out. Our DFT code calculates the first step and VASP the further cycles. Our own scripts extrapolate the first step in plane waves and k-points, add the cycles' change, corrected for their coarse mesh, and interpolate onto denser bands.", "caveats": ["The vertex's step is from 4 k-points, with 96 filled bands and 26 empty ones. The numerical error is about ±0.46 eV, its largest part from the vertex's bands and cycles."]}, "notes": ["QSGW with the vertex, by VASP on top of our DFT code's G₀W₀, on the structure that r²SCAN relaxed in our DFT code, without spin–orbit coupling or phonons. Starting from HSE06, the levels and orbitals are iterated in both G and the screening, first plainly and then with the attraction between electrons and holes in the screening.", "The attraction between electrons and holes makes the electrons screen more strongly, and that is what narrows the gap."], "structure": {"cell": {"a": 6.047, "b": 8.48, "c": 9.599}, "sites": [["Cs", "4a", 0.0072, 0.2359, 0.1326], ["B", "4a", 0.0306, 0.9255, 0.8038], ["B", "4a", 0.071, 0.1472, 0.6445], ["B", "4a", 0.2364, 0.6275, 0.033], ["O", "4a", 0.0447, 0.7697, 0.7745], ["O", "4a", 0.0891, 0.5619, 0.944], ["O", "4a", 0.1277, 0.4804, 0.6026], ["O", "4a", 0.1682, 0.03, 0.7387], ["O", "4a", 0.2502, 0.2159, 0.5608]], "relaxed_in": "r²SCAN", "starting_structure": "a measured one from the Crystallography Open Database"}, "values": {"band_gap_by_QSGW_with_the_vertex_in_eV": 10.29, "least_direct_gap_by_QSGW_with_the_vertex_in_eV": 10.33}, "notes_on_the_results": {"notes": ["Band gap by QSGW with the vertex: 10.29 eV, indirect, from the zone-boundary point k = (0, 0.5, 0) to Γ. The least direct gap is 10.33 eV, at Γ. Other k-points, in another valley or along a flat band, lie so near an edge in energy that whether the gap is direct is too close to tell. Taken at face value, the valence band is 0.03 eV lower at the zone-boundary point k = (0, 0.5, 0.5) than at the zone-boundary point k = (0, 0.5, 0). Here k is in the reciprocal axes of the conventional cell.", "Between the two edge states HSE06 gives a gap of 7.21 eV, one step of GW from it gives 9.25, QSGW gives 10.54 and QSGW with the vertex gives 10.29."], "on_the_method": {"uncertainty_of_the_calculation": {"band gap": "0.46 eV"}}}, "run_times": {"this_calculation": ["Our DFT code, G₀W₀@HSE06 quasiparticle energies with their ground state (36 atoms, 8 k-points, 1,214 bands, 100 eV screening cutoff): 61 s on 16 vCPUs (AMD EPYC).", "Our DFT code, G₀W₀@HSE06 quasiparticle energies with their ground state (36 atoms, 16 k-points, 1,214 bands, 100 eV screening cutoff): 87 s on 60 vCPUs (AMD EPYC).", "Our DFT code, G₀W₀@r²SCAN quasiparticle energies with their ground state, 2 runs (36 atoms, 2 k-points): 36 s (1,214 bands, 100 eV screening cutoff) and 2.1 min (1,299 bands, 105 eV screening cutoff) on 4 vCPUs (AMD EPYC).", "Our DFT code, G₀W₀@r²SCAN quasiparticle energies with their ground state (36 atoms, 2 k-points, 2,465 bands, 165 eV screening cutoff): 86 s on 16 vCPUs (AMD EPYC).", "Our DFT code, G₀W₀@r²SCAN quasiparticle energies with their ground state (36 atoms, 2 k-points, 4,782 bands, 260 eV screening cutoff): 2.4 min on 60 vCPUs (AMD EPYC).", "Our DFT code, r²SCAN single point with band energies (36 atoms, 24 k-points, bands at 2 k-points): 13 s on 4 vCPUs (AMD EPYC)."]}}